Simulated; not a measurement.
{"formula": "Sr2Ag12In5", "space_group": "R-3m", "property": "relaxed structure and formation energy", "method": {"name": "r²SCAN", "program": "dft", "known_error": "On alloys and other crystals with few anions or none in our tests, it missed measured formation enthalpies by 0.05 eV per atom and volumes by 1.5% on average. Its competing phases and elements may have used any of our builds. Put on one zero, their energies agreed within 0.13 meV per atom in nine of ten, but about one magnetic run in fifty ended in another state."}, "notes": ["A learned potential took the relaxation's first steps, and DFT finished it. No distortion of lower symmetry was looked for, except any that an order of spins or orbitals brings, so the crystal may be unstable against one.", "The hull is built from a list of measured and predicted phases of these elements, in the same method. Most of those were relaxed by a learned potential and then loosely by DFT, which in a few left the potential's cell as it was.", "In our tests the cohesive energies of 22 transition metals missed by 0.4 eV per atom on average, and a compound carries its elements' errors in proportion.", "The states at the Fermi level are averaged over about 0.1 eV.", "A label such as Ag1 counts that element's sites, in the structure's order.", "The formation energy is relative to fcc Sr (ferromagnetic in r²SCAN, unlike the real metal; the moments lower that metal by about 8 meV per Sr atom), fcc Ag and tetragonal In.", "Our list of phases has no other structure of this formula, so none was compared."], "values": {"formation_energy_eV_per_atom": -0.169, "energy_above_hull_meV_per_atom": 41, "cohesive_energy_eV_per_atom": 2.8, "band_gap_eV": 0.0, "states_at_fermi_level_per_eV_per_atom": 0.31, "unenhanced_sommerfeld_coefficient_mJ_per_K2_per_mol_of_atoms": 0.73, "density_g_per_cm3": 8.36, "volume_Å3_per_atom": 21.38, "magnetic_order": "none", "dimensions_of_bonding": 3, "is_polar": false, "nearest_neighbours_Å": {"In–In": 2.82, "Ag–Ag": 2.83, "Ag–In": 2.84, "Sr–Ag": 3.44}, "neighbours": {"Sr": "15 Ag at 3.44 to 3.76 Å and 4 In (1 at 3.57 and 3 at 3.85 Å)", "Ag1": "4 In (2 at 2.84 and 2 at 3.33 Å), 6 Ag (2 at 2.92, 2 at 3.02 and 2 at 3.03 Å) and 2 Sr at 3.45 Å", "Ag2": "6 Ag (2 at 2.83, 2 at 2.92 and 2 at 3.03 Å), 3 In (2 at 2.89 and 1 at 3.15 Å) and 3 Sr (1 at 3.44, 1 at 3.70 and 1 at 3.76 Å) [distorted icosahedron]", "In1": "4 In (1 at 2.82 and 3 at 3.02 Å), 9 Ag (3 at 3.15 and 6 at 3.33 Å) and 1 Sr at 3.57 Å", "In2": "8 Ag (4 at 2.84 and 4 at 2.89 Å), 2 In at 3.02 Å and 2 Sr at 3.85 Å [icosahedron]"}, "lowest_mixture_of_other_formulas": [{"formula": "Ag7In", "space_group": "Fm-3m", "share_of_atoms": 0.421, "formation_energy_eV_per_atom": -0.032, "structure_is_from": "Alexandria"}, {"formula": "SrIn2", "space_group": "P6_3/mmc", "share_of_atoms": 0.316, "formation_energy_eV_per_atom": -0.621, "structure_is_from": "the Materials Project"}, {"formula": "Ag", "share_of_atoms": 0.263}], "energy_above_that_mixture_meV_per_atom": 41}, "structure": {"cell": {"a": 9.892, "c": 14.38}, "sites": [["Sr", "6c", 0, 0, 0.3463], ["Ag", "18f", 0.3054, 0, 0], ["Ag", "18h", 0.1632, 0.8368, 0.4856], ["In", "6c", 0, 0, 0.0979], ["In", "9d", 0.5, 0, 0.5]], "relaxed_in": "r²SCAN", "before_relaxation": {"source": "a calculated one from the Alexandria database", "space_group": "R-3m", "cell": {"a": 9.982, "c": 14.591}, "sites": [["Sr", "6c", 0, 0, 0.3449], ["Ag", "18f", 0.3045, 0, 0], ["Ag", "18h", 0.1641, 0.8359, 0.4848], ["In", "6c", 0, 0, 0.0968], ["In", "9d", 0.5, 0, 0.5]]}}, "notes_on_the_results": {"notes": ["No lower state came from starting with parallel spins."]}, "run_times": {"relaxation_and_ground_state": ["The learned potential PET-MAD, first guess at the structure, which DFT may not use (19 atoms): 13 s on 4 vCPUs (AMD EPYC).", "r²SCAN single point, 2 runs (19 atoms): 28 s (108 k-points, light settings) and 64 s (3×3×3 k-mesh, spin-polarised) on 4 vCPUs (Intel Xeon).", "r²SCAN single point, 3 runs (19 atoms): from 10 s to 20 s (both of those: 108 k-points, spin-polarised, light settings) on 16 vCPUs (Intel Xeon), summing to 45 s.", "r²SCAN relaxation, 2 runs (19 atoms, 4 steps): 15 s (108 k-points) and 29 s (256 k-points) on 16 vCPUs (Intel Xeon).", "r²SCAN single point with band energies (19 atoms, 112 k-points, bands at 101 k-points): 26 s on 16 vCPUs (AMD EPYC).", "Together these used 38 vCPU-minutes."]}}